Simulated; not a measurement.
{"formula": "MoF5", "space_group": "C2/m", "property": "relaxed structure and ground state", "method": {"name": "r²SCAN", "program": "dft", "in_general": "The crystal is relaxed with density functional theory in a plane-wave PAW code, using r²SCAN, a meta-GGA functional, with spin. DFT starts from a learned potential's guess (PET-MAD or PET-OMat) where that lies near the starting structure, and from the starting structure too where the guess goes far. A few collinear magnetic orders are tried wherever a moment survives, and the relaxation keeps the starting symmetry unless such an order lowers it. All this is at 0 K, for perfectly ordered crystals, without zero-point energy, spin–orbit coupling, a Hubbard U or long-range dispersion forces."}, "values": {"volume_Å3_per_atom": 14.6, "density_g_per_cm3": 3.62, "formation_energy_eV_per_atom": -2.684, "cohesive_energy_eV_per_atom": 4.35, "band_gap_eV": 0.79, "least_direct_gap_eV": 0.79, "magnetic_order": "ferrimagnetic", "net_spin_moment_μB_per_formula_unit": 0.0, "largest_atomic_spin_moment_μB": 0.47}, "structure": {"cell": {"a": 9.593, "b": 14.275, "c": 5.151, "beta": 96.53}, "sites": [["Mo", "4g", 0, 0.2041, 0], ["Mo", "4i", 0.2583, 0, 0.7532], ["F", "4i", 0.1342, 0, 0.4598], ["F", "4i", 0.3305, 0, 0.0946], ["F", "8j", 0.1035, 0.1842, 0.3124], ["F", "8j", 0.1161, 0.2931, 0.8816], ["F", "8j", 0.1272, 0.1019, 0.8725], ["F", "8j", 0.1279, 0.4075, 0.3522]], "relaxed_in": "r²SCAN", "starting_structure": "a calculated one from the Materials Project", "before_relaxation": {"space_group": "C2/m", "cell": {"a": 9.505, "b": 14.109, "c": 5.052, "beta": 96.62}, "sites": [["Mo", "4g", 0, 0.2069, 0], ["Mo", "4i", 0.2596, 0, 0.7422], ["F", "4i", 0.1328, 0, 0.4434], ["F", "4i", 0.3372, 0, 0.0886], ["F", "8j", 0.1055, 0.1878, 0.3192], ["F", "8j", 0.1186, 0.2966, 0.8807], ["F", "8j", 0.1272, 0.1024, 0.8696], ["F", "8j", 0.1272, 0.4053, 0.3667]]}}, "notes_on_the_results": {"notes": ["Relaxed MoF₅: space group C2/m, 24 atoms in the primitive cell, 14.60 Å³ per atom, 3.62 g/cm³", "Neighbours: Mo1 has 6 F (2 at 1.81, 2 at 1.84 and 2 at 2.06 Å) [MoF₆ octahedron, uneven bonds, angles 84 to 96°]. Mo2 has 6 F (4 at 1.81 to 1.84 and 2 at 2.06 Å) [MoF₆ octahedron, uneven bonds, angles 83 to 96°]. F1, F2, F3, F4 and F6 have 1 Mo at 1.81 to 1.84 Å. F5 has 2 Mo at 2.06 Å (179° apart).", "The strongest bonds, judged by their lengths, form separate Mo₄F₂₀ groups, and the shortest contact between those is F–F at 2.65 Å.", "Formation energy: −2.684 eV per atom, from bcc Mo (space group Im-3m) and F₂ molecules.", "Magnetism: ferrimagnetic, with no net moment. Its opposed Mo moments are equal, as in an antiferromagnet, and it counts as ferrimagnetic only because no symmetry relates their sites. Spins are opposed in all of the Mo1–Mo2 pairs at 4.12 Å and in all at 4.92 Å. The pairs that F bridges at over 140° are Mo–F–Mo at 4.12 Å (179°), all opposed. The moments within atomic spheres, whose radii are about 0.4 of each atom's shortest bond and so grow with it, are Mo1 0.47, Mo2 −0.47, F4 0.06, F6 −0.06 μB.", "No state is clearly lower than this one, of those found from 23 collinear starts. On the structure relaxed from parallel spins, rougher runs with fewer k-points give the states these energies in meV per Mo, by the share of pairs that are opposed: all of Mo1–Mo2 at 4.13 Å, none at 4.92 Å and all of Mo1–Mo1 at 5.15 Å, −28; all of Mo1–Mo2 at 4.13 Å, half at 4.92 Å and none of Mo1–Mo1 at 5.15 Å, −28; all of Mo1–Mo2 at 4.13 Å, all at 4.92 Å and all of Mo1–Mo1 at 5.15 Å, −28; this order (all of Mo1–Mo2 at 4.13 Å, all at 4.92 Å and none of Mo1–Mo1 at 5.15 Å), −28; parallel, 0. With each relaxed and with the full k-points, this state lies 29 meV per Mo below parallel spins. The list leaves out further states, from −28 up.", "Band gap (r²SCAN): 0.79 eV, direct, at the zone-boundary point k = (0.5, 0.5, −0.5). Both edges belong to the spin of the negative moments. The valence bands are as high at Γ, to within 0.01 eV. Here k is in the reciprocal axes of the conventional cell."]}, "run_times": {"this_calculation": ["r²SCAN single point, 29 runs (spin-polarised): from 5 s (24 atoms, 45 k-points, light settings) to 32 s (48 atoms, 3×3×3 k-mesh, light settings) on 16 vCPUs, summing to 5.8 min.", "r²SCAN single point (24 atoms, 45 k-points, light settings): 10 s on 4 vCPUs (AMD EPYC).", "r²SCAN relaxation, 6 runs (spin-polarised): from 12 s (24 atoms, 120 k-points, 2 steps) to 32 s (48 atoms, 3×3×3 k-mesh, 9 steps) on 16 vCPUs (AMD EPYC), summing to 2.1 min.", "r²SCAN single point with band energies, 2 runs (24 atoms, 128 k-points, spin-polarised): 22 s (bands at 69 k-points) and 29 s (bands at 128 k-points) on 16 vCPUs (AMD EPYC).", "Together these used 2.4 vCPU-hours."]}}